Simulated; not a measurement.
{"formula": "CsSr2Cl5", "space_group": "Immm", "property": "band gap", "method": {"name": "HSE06, without phonons or spin–orbit coupling, but for the values that name the coupling", "program": "dft"}, "notes": ["Coordinates of k are in the reciprocal axes of the conventional cell."], "values": {"band_gap_eV": 6.2, "gap_type": "direct", "valence_top_at": "Γ", "conduction_bottom_at": "Γ", "least_direct_gap_eV": 6.2, "band_gap_with_spin_orbit_eV": 6.19}, "structure": {"cell": {"a": 4.407, "b": 7.285, "c": 15.278}, "sites": [["Cs", "2a", 0, 0, 0], ["Sr", "4j", 0.5, 0, 0.3152], ["Cl", "2d", 0.5, 0, 0.5], ["Cl", "8l", 0, 0.2617, 0.3431]], "relaxed_in": "r²SCAN+rVV10", "starting_structure": "a calculated one from the Alexandria database"}, "ground_state": {"method": "r²SCAN+rVV10", "program": "dft", "energy_above_hull_meV_per_atom": 28, "band_gap_eV": 5.25, "magnetic_order": "none"}, "notes_on_the_results": {"notes": ["The conduction bands are as low at the zone-boundary point k = (0, 0, 1), to within 0.01 eV.", "The gap with spin–orbit coupling is HSE06's, less the 0.01 eV that the coupling takes from the gap in r²SCAN on this structure.", "The remaining notes are on the crystal's structure and ground state.", "The crystal lies 28 meV per atom above another structure of this formula, one built by analogy with a form of TlSr₂Cl₅, in space group P2_1/c."], "on_the_method": {"known_error": "In our tests on 19 halides to which it gave over 6 eV, HSE06 was 2 eV narrower than the measured gap on average."}}, "run_times": {"this_property": ["HSE06 single point with band energies (8 atoms, 36 k-points, bands at 3 k-points): 9 s on 16 vCPUs (AMD EPYC).", "r²SCAN single point, 2 runs (8 atoms): 7 s (48 k-points) and 11 s (160 k-points) on 4 vCPUs (AMD EPYC).", "r²SCAN single point with band energies, 2 runs (8 atoms, 48 k-points): 7 s (bands at 9 k-points) and 12 s (bands at 62 k-points) on 4 vCPUs (AMD EPYC).", "r²SCAN+SOC single point with band energies (8 atoms, 48 k-points, with a search for the band edges over many further k-points): 12 s on 16 vCPUs (AMD EPYC).", "Together these used 8.1 vCPU-minutes.", "Of these, the runs added for a study of the band edges with spin–orbit coupling (methods run: r²SCAN, r²SCAN+SOC) used 5.7 vCPU-minutes.", "A calculation may also rest on runs that weren't added for it."]}}